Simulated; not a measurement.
{"formula": "CoPt9Cu2", "space_group": "P4/mmm", "property": "Bader charges", "method": {"name": "r²SCAN, with Bader's analysis of the density", "program": "our DFT code", "known_error": "In our tests on over 100 crystals, our DFT code's and VASP's mean charges of an element differed by 0.01 e in the median, and by about 0.3 e at most, in perchlorates, where our DFT code's match a calculation with all the electrons."}, "notes": ["Sites are numbered by element in the order of the structure's list, and are given only where an element's atoms differ by 0.05 e or more.", "A Bader charge is not an oxidation state: in a salt it's usually smaller, and in an alloy it also counts how the atoms share the space.", "Our own script averages the atoms' charges, and gives any maximum of the density on a bond between two like atoms of a non-metal or metalloid to those atoms.", "Electrons between the atoms, as in an electride, count as an atom's unless the density has a maximum there.", "The values leave out spin–orbit coupling.", "The remaining notes are on the crystal's structure and ground state.", "r²SCAN puts the magnetic metals Cr, Fe and Co too low in energy beside many of their compounds, so one that has been made can seem unstable, most of all where that element is among its competing phases.", "r²SCAN can give a metal moments that are too large, or that the real one lacks, and can choose the wrong order."], "values": {"mean_charges_e": {"Co": 0.81, "Pt": -0.2, "Cu": 0.5}, "charges_of_unlike_sites_e": {"Pt1": -0.25, "Pt2": -0.18, "Pt3": -0.18, "Pt4": -0.22}, "mean_basin_volumes_Å3": {"Co": 9.6, "Pt": 16.0, "Cu": 9.9}}, "structure": {"cell": {"a": 3.866, "c": 11.596}, "sites": [["Co", "1a", 0, 0, 0], ["Pt", "1c", 0.5, 0.5, 0], ["Pt", "2e", 0, 0.5, 0.5], ["Pt", "2h", 0.5, 0.5, 0.333], ["Pt", "4i", 0, 0.5, 0.1664], ["Cu", "2g", 0, 0, 0.3343]], "relaxed_in": "r²SCAN", "starting_structure": "a calculated one from the Alexandria database"}, "ground_state": {"method": "r²SCAN", "program": "our DFT code", "energy_above_hull_meV_per_atom": 1, "magnetic_order": "antiferromagnetic"}, "run_times": {"this_property": ["Our DFT code, r²SCAN single point with Bader charges (24 atoms, 300 k-points, spin-polarised): 99 s on 16 vCPUs (Intel Xeon)."]}}